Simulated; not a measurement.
{"formula": "Mo2CrGe", "space_group": "P4_2/mmc", "property": "orbital make-up of the electronic states", "method": {"name": "r²SCAN, with Löwdin's projections of the states", "program": "our DFT code", "known_error": "In our tests on 61 crystals, our DFT code and VASP agreed within 0.05 eV on a centre and 1 point on a share nine times in ten, but another choice of orbitals often changes a share by 10 to 60% of itself, and typically moves a centre by 0.1 eV, or by 0.3 for an early metal's d and 0.7 for a metal's p."}, "notes": ["Our DFT code projects the states on free atoms' orbitals, made orthogonal by Löwdin's method, and our own script averages over energy, so counts and shares are approximate.", "A shell's centre is the mean energy of the middle 80% of its filled states, over all its element's atoms, and its marks are the means around their 10% and 90% points. Its count includes its share of the bonds, so a formally empty shell has one too.", "Energies are from the Fermi level, and states are counted down to −17 eV. A shell may have gaps between its marks, so its centre is a mean and needn't be a level. Weight in a distant band can pull a mark far out, and the centre too.", "Densities of states are of both spins, and are converged to about 5%, except beside narrow peaks and in dips. Those at the Fermi level are averaged over about 0.1 eV, so beside a steep edge they take in its tail.", "The rest of the states lies in shells that aren't named, such as most elements' outer s, or in no orbital, as between the atoms. Most metals' empty p shells aren't projected on, so their neighbours' counts and shares take in part of that weight.", "The remaining notes are on the crystal's structure and ground state.", "r²SCAN puts the magnetic metals Cr, Fe and Co too low in energy beside many of their compounds, so one that has been made can seem unstable, most of all where that element is among its competing phases.", "r²SCAN can give a metal moments that are too large, or that the real one lacks, and can choose the wrong order."], "structure": {"cell": {"a": 4.922, "c": 4.792}, "sites": [["Mo", "4j", 0.253, 0, 0], ["Cr", "2f", 0.5, 0.5, 0.25], ["Ge", "2c", 0, 0.5, 0]], "relaxed_in": "r²SCAN", "starting_structure": "a calculated one from the Open Quantum Materials Database"}, "values": {"filled_shells": {"Mo 4d": {"electrons_per_atom": 5.3, "centre_eV": -2.92, "lower_mark_eV": -5.5, "upper_mark_eV": -0.9}, "Cr 3d": {"electrons_per_atom": 5.0, "centre_eV": -2.36, "lower_mark_eV": -4.3, "upper_mark_eV": -0.8}, "Ge 4s": {"electrons_per_atom": 1.2, "centre_eV": -10.2, "lower_mark_eV": -10.8, "upper_mark_eV": -6.7}, "Ge 4p": {"electrons_per_atom": 2.9, "centre_eV": -4.32, "lower_mark_eV": -6.0, "upper_mark_eV": -1.7}}, "states_at_the_fermi_level_per_eV_per_atom": 0.52, "mean_states_per_eV_per_atom_in_ranges_from_the_fermi_level": {"−1.5 to 0 eV": 0.71, "−0.3 to 0 eV": 0.5, "0 to 0.3 eV": 0.59, "0 to 1.5 eV": 0.68}, "shares_at_the_fermi_level_percent": {"Mo 4d": 57, "Cr 3d": 30, "Ge 4p": 7, "Ge 4s": 1, "the rest": 6}, "states_at_the_fermi_level_per_eV_per_atom_of_its_element": {"Mo 4d": 0.59, "Cr 3d": 0.62, "Ge 4s": 0.017, "Ge 4p": 0.14}}, "ground_state": {"method": "r²SCAN", "program": "our DFT code", "energy_above_hull_meV_per_atom": 48, "magnetic_order": "antiferromagnetic"}, "notes_on_the_results": {"notes": ["Within 1.5 eV of the Fermi level the density of states, per eV and atom and averaged over about 0.1 eV, is highest (1.35) at −1.40 eV. It stays above half of that from −2.12 to −1.07 eV, which reaches beyond those 1.5 eV. Within 1.5 eV of the Fermi level it is lowest (0.47) at −0.35 eV."]}, "run_times": {"this_property": ["Our DFT code, r²SCAN single point with density of states (8 atoms, 392 k-points, 14×14×14 k-mesh for the density of states, spin-polarised): 59 s on 16 vCPUs (AMD EPYC)."]}}